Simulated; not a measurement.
{"formula": "TiCoPdSn", "space_group": "F-43m", "property": "altermagnetism and spin splitting", "method": {"name": "r²SCAN", "program": "dft", "known_error": "Its classing of a given order agreed with a second analysis for all 137 antiferromagnets in our tests, so it is as sure as the calculated order and structure."}, "notes": ["In the calculated order, spins are opposed in half of the Co–Co pairs at 4.44 Å and in all at 6.28 Å. The real crystal's pattern can be another.", "The values leave out spin–orbit coupling.", "The remaining notes are on the crystal's structure and ground state.", "r²SCAN puts the magnetic metals Cr, Fe and Co too low in energy beside many of their compounds, so one that has been made can seem unstable, most of all where that element is among its competing phases.", "r²SCAN can give a metal moments that are too large, or that the real one lacks, and can choose the wrong order."], "caution": "The crystal's structure or ground state is in some doubt; see the notes after the results.", "values": {"is_altermagnet": false, "largest_spin_moment_within_a_sphere_μB": 1.64}, "structure": {"cell": {"a": 6.285}, "sites": [["Ti", "4a", 0, 0, 0], ["Co", "4c", 0.25, 0.25, 0.25], ["Pd", "4d", 0.75, 0.75, 0.75], ["Sn", "4b", 0.5, 0.5, 0.5]], "relaxed_in": "r²SCAN", "starting_structure": "a calculated one from the Alexandria database"}, "ground_state": {"method": "r²SCAN", "program": "dft", "energy_above_hull_meV_per_atom": 97, "magnetic_order": "antiferromagnetic"}, "notes_on_the_results": {"notes": ["It isn't an altermagnet, since a translation takes one spin's atoms to the other's, which makes the two spins' bands the same at every k-point. None of the orders that were searched is one.", "The remaining notes are on the crystal's structure and ground state.", "In its magnetic order, a distortion shifts atoms by up to 0.01 Å, which is averaged out in the structure that is given."]}}